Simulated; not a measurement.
{"formula": "Sr4PdBi8", "space_group": "Pmm2", "property": "relaxed structure and formation energy", "method": {"name": "r²SCAN+rVV10", "program": "dft"}, "notes": ["A learned potential took the relaxation's first steps, and DFT finished it. No distortion of lower symmetry was looked for, except any that an order of spins or orbitals brings, so the crystal may be unstable against one.", "The values with spin–orbit coupling rest on a further run, with no atom moved. All the others leave it out.", "The hull is built from a list of measured and predicted phases of these elements, in the same method. Most of those were relaxed by a learned potential and then loosely by DFT, which in a few left the potential's cell as it was.", "In our tests the cohesive energies of 22 transition metals missed by 0.4 eV per atom on average, and a compound carries its elements' errors in proportion.", "Without spin–orbit coupling, which lowers free atoms of Tl, Pb, Bi and Po, the cohesive energy is too high.", "The states at the Fermi level are averaged over about 0.1 eV.", "A label such as Sr1 counts that element's sites, in the structure's order.", "The formation energy is relative to fcc Sr (ferromagnetic in r²SCAN+rVV10, unlike the real metal; the moments lower that metal by about 8 meV per Sr atom), fcc Pd (ferromagnetic in r²SCAN+rVV10, unlike the real metal; the moments lower that metal by about 10 meV per Pd atom) and rhombohedral Bi.", "Our list of phases has no other structure of this formula, so none was compared."], "structure": {"cell": {"a": 4.68, "b": 4.893, "c": 18.135}, "sites": [["Sr", "1a", 0, 0, 0], ["Sr", "1b", 0, 0.5, 0.4845], ["Sr", "1c", 0.5, 0, 0.1969], ["Sr", "1d", 0.5, 0.5, 0.6979], ["Pd", "1a", 0, 0, 0.7783], ["Bi", "1a", 0, 0, 0.3473], ["Bi", "1a", 0, 0, 0.6284], ["Bi", "1b", 0, 0.5, 0.1577], ["Bi", "1b", 0, 0.5, 0.8558], ["Bi", "1c", 0.5, 0, 0.5123], ["Bi", "1c", 0.5, 0, 0.8547], ["Bi", "1d", 0.5, 0.5, 0.0387], ["Bi", "1d", 0.5, 0.5, 0.3335]], "relaxed_in": "r²SCAN+rVV10", "before_relaxation": {"source": "a calculated one from the Alexandria database", "space_group": "Pmm2", "cell": {"a": 4.759, "b": 4.966, "c": 18.169}, "sites": [["Sr", "1a", 0, 0, 0], ["Sr", "1b", 0, 0.5, 0.4821], ["Sr", "1c", 0.5, 0, 0.1929], ["Sr", "1d", 0.5, 0.5, 0.6937], ["Pd", "1a", 0, 0, 0.7758], ["Bi", "1a", 0, 0, 0.3435], ["Bi", "1a", 0, 0, 0.6239], ["Bi", "1b", 0, 0.5, 0.1567], ["Bi", "1b", 0, 0.5, 0.8536], ["Bi", "1c", 0.5, 0, 0.5044], ["Bi", "1c", 0.5, 0, 0.8531], ["Bi", "1d", 0.5, 0.5, 0.0342], ["Bi", "1d", 0.5, 0.5, 0.331]]}}, "values": {"formation_energy_eV_per_atom": -0.685, "energy_above_hull_meV_per_atom": 26, "cohesive_energy_eV_per_atom": 3.19, "band_gap_eV": 0.0, "states_at_fermi_level_per_eV_per_atom": 0.35, "unenhanced_sommerfeld_coefficient_mJ_per_K2_per_mol_of_atoms": 0.82, "density_g_per_cm3": 8.51, "volume_Å3_per_atom": 31.94, "magnetic_order": "none", "formation_energy_with_spin_orbit_eV_per_atom": -0.685, "band_gap_with_spin_orbit_eV": 0.0, "states_at_fermi_level_with_spin_orbit_per_eV_per_atom": 0.34, "dimensions_of_bonding": 3, "is_polar": true, "nearest_neighbours_Å": {"Pd–Bi": 2.72, "Bi–Bi": 3.15, "Sr–Bi": 3.42}, "neighbours": {"Sr1 and Sr3": "10 Bi at 3.46 to 3.77 Å", "Sr2": "10 Bi at 3.42 to 3.60 Å", "Sr4": "10 Bi at 3.61 to 4.16 Å and 4 Pd at 3.69 Å", "Pd": "5 Bi (3 at 2.72 and 2 at 2.82 Å) and 4 Sr at 3.69 Å", "Bi1 and Bi8": "4 Bi at 3.39 Å and 4 Sr at 3.48 to 3.60 Å", "Bi2": "1 Pd at 2.72 Å, 2 Bi at 3.15 Å and 6 Sr (2 at 3.58 and 4 at 3.61 Å)", "Bi3 and Bi7": "2 Bi at 3.18 Å and 6 Sr at 3.46 to 3.77 Å", "Bi4 and Bi6": "2 Pd at 2.72 to 2.82 Å (119 to 120° apart), 4 Bi at 3.39 Å and 4 Sr at 3.52 to 3.75 Å", "Bi5": "2 Bi at 3.15 Å and 6 Sr (4 at 3.42 and 2 at 4.16 Å) [4 more Bi at 3.80 to 4.06 Å]"}, "lowest_mixture_of_other_formulas": [{"formula": "SrBi2", "space_group": "P2_1/m", "share_of_atoms": 0.462, "formation_energy_eV_per_atom": -0.726, "structure_is_by_analogy": true}, {"formula": "Sr2Bi3", "space_group": "Pnna", "share_of_atoms": 0.385, "formation_energy_eV_per_atom": -0.855, "structure_is_from": "the Materials Project"}, {"formula": "PdBi", "space_group": "P6_3/mmc", "share_of_atoms": 0.154, "formation_energy_eV_per_atom": -0.306, "structure_is_from": "the Materials Project"}], "energy_above_that_mixture_meV_per_atom": 26}, "notes_on_the_results": {"notes": ["The relaxed crystal is itself among the listed phases, one from Alexandria.", "No lower state came from starting with parallel or opposed spins."], "on_the_method": {"known_error": "On compounds with a large volume per atom in our tests, it missed measured formation enthalpies by 0.06 eV per atom and volumes by 1.7% on average. Its competing phases and elements may have used any of our builds. Put on one zero, their energies agreed within 0.13 meV per atom in nine of ten, but about one magnetic run in fifty ended in another state."}}, "run_times": {"relaxation_and_ground_state": ["The learned potential PET-MAD, first guess at the structure, which DFT may not use (13 atoms): 11 s on 4 vCPUs (Intel Xeon).", "r²SCAN+rVV10 single point, 3 runs (13 atoms): from 27 s (24 k-points, spin-polarised) to 33 s (96 k-points, light settings) on 4 vCPUs (AMD EPYC), summing to 90 s.", "r²SCAN+rVV10 single point, 8 runs: from 16 s (13 atoms, 84 k-points, spin-polarised, light settings) to 68 s (26 atoms, 48 k-points, spin-polarised, light settings) on 16 vCPUs (AMD EPYC), summing to 3.7 min.", "r²SCAN+rVV10 relaxation (13 atoms, 80 k-points, 6 steps): 27 s on 16 vCPUs (AMD EPYC).", "r²SCAN+rVV10 single point with band energies (13 atoms, 112 k-points, bands at 134 k-points): 44 s on 16 vCPUs (AMD EPYC).", "r²SCAN+rVV10 single point with density of states (13 atoms, 50 k-points, 400-point k-mesh for the density of states): 24 s on 16 vCPUs (AMD EPYC).", "r²SCAN+rVV10+SOC single point with density of states (13 atoms, 50 k-points, 400-point k-mesh for the density of states): 79 s on 16 vCPUs (AMD EPYC).", "Together these used 1.9 vCPU-hours."]}}